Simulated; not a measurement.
{"property": "capture of carriers at a defect's level", "host": "α-quartz SiO₂", "formula": "SiO2", "space_group": "P3_221", "defect": "As on a site of O", "symbol": "As_O", "level": "(+3/+2)", "series": ["Capture at the levels of As_O in α-quartz SiO₂", "Capture at the (+3/+2) level of As_O in α-quartz SiO₂, alone and with a neighbouring defect", "Capture at the (+3/+2) level of defects on a site of O in α-quartz SiO₂", "Capture at the (+3/+2) level of As on an anion's site, in several hosts"], "method": "Every value is calculated by DFT, and not measured, in our plane-wave PAW DFT code. Each is under its method's name: the screened hybrid HSE06; DD-r²SCAN, which is r²SCAN with a share of 1/ε∞ = 0.417 of unscreened exact exchange; the middle-range hybrid HISS; or plain r²SCAN, whose gap is too narrow. The cell has 144 sites, on r²SCAN's lattice, with one mean-value k-point and smooth cutoffs centred on 510 eV (HSE06 and HISS) and 540 eV (DD-r²SCAN and r²SCAN). Each charge's start came from a search of many sites, shapes and spins in r²SCAN and HSE06, or from further HSE06 relaxations that bettered it. HSE06 relaxed those starts. To find two states that a downhill path joins, one charge's structure is then given the other charge and relaxed. Each method relaxed both states at those spins, and followed each along the line through the minima, with closed shells kept unpolarised. Lower electronic states were searched for at both minima's structures, and not at the other points. The points take a looser SCF tolerance than the default, which moved a test's energy by under 0.2 meV. Where the carrier leaves its orbital on the defect, the difference of the two curves is extended as a straight line. Levels have Kumagai and Oba's correction (Phys. Rev. B 89, 195205), and count from that method's own band edges. The ions beyond the cell are added, as a second vibration that a point charge displaces, to the relaxation energies, Huang–Rhys factors, light, barriers and cross-sections. Cross-sections follow Alkauskas, Yan and Van de Walle (Phys. Rev. B 90, 075202), on each method's anharmonic curves. All take HSE06's electron–phonon coupling with the bands within 26 meV of the edge, uncorrected for the cell's charge, and a point charge's Sommerfeld factor at HSE06's harmonic mean mass. That analysis is by our own code. There is no spin–orbit coupling, dispersion term, vibrational entropy or narrowing of the gap by vibrations.", "lab_check": {"result": "This kind missed most of the marks that were set before it was compared with measurements. Only its levels passed. The figures are HSE06's, mostly for Si, Ge and GaN, and no gate oxide or silicon nitride was checked.", "levels": "Passed in HSE06 and DD-r²SCAN, and missed in the other two. 55 of 57 were found, and missed by 0.13 eV on average (10% of the gap), and by up to 0.67. DD-r²SCAN's missed by 0.13, HISS's by 0.18 and r²SCAN's by 0.28. Differences within a host missed by 0.14 eV, which is 90% of their mean size, though those over 0.2 eV had the right sign in 93% of pairs. The only three in oxides (Ga₂O₃ and ZnO) were all about 0.4 eV too shallow (34 to 71% of their depth). HSE06's gaps of GaN and AlN are 8% too narrow, and the other hybrids' 5 to 16% too wide. Oxides' gaps may be further off.", "relaxation_energies": "Missed. 20 were too large by 0.17 eV on average (53% of the measured mean), as an offset and not a factor, and the other hybrids' were larger still. In GaN about 0.07 eV of that comes from how the measured ones are defined. Changes within a host were good to 28%, and those over 0.1 eV had the right sign in 96% of pairs. Ten phonon energies were 37% too low, largely as they leave out the ions beyond the cell.", "light": "Missed. All 16 energies were too low, by 0.45 eV on average (17%; DD-r²SCAN's missed by 12% and HISS's by 11%) and by up to 1.3 in ZnO, though changes over 0.2 eV within a host all had the right sign. Ten widths in GaN were within 11% on average, but their order was unreliable.", "cross_sections": "Missed badly. 30 of 44 got a value. The 16 that release under three times their relaxation energy were off by a median factor of 10, and by up to 10⁵. The other 14 were off by a median factor of about 6,000, and by up to 10¹⁰ or more, nearly all too low, as were all 7 at attractive centres.", "barriers": "Missed. The cross-sections' own had a value for only 11, which missed by 0.02 eV on average, or as much as their size. Of the 16 classical barriers on the curves, 8 were under 0.1 eV, and the rest were 0.12 to 2.3 eV. So a high barrier or a small cross-section here doesn't show that the real capture is slow."}, "known_error": "A random sample, of 69 levels of 25 defects, was repeated in HSE06 in a cell about twice as large, at one k-point. In gaps over 2 eV the levels moved by 0.3% of the gap on average, the relaxation energies by 1.5% of their mean and the barriers by 5% of theirs. In narrower gaps those were 1.3%, 7% and 27%, the last mostly in a few cases. Cross-sections typically moved under twofold, but at worst by over 10⁵ (in Ge). By the later, fuller set of those repeats, about one in nine distances between the minima, and one in seven Huang–Rhys factors, moved by 10% or more. Searching 26 crossings in all coordinates changed their barriers by about 20% of their mean, and lowered 5 by over 0.1 eV. In a small cell, VASP's HSE06 repeated 172 sums of the two relaxation energies to 0.3% of their mean in the wider gaps, and to 0.5% in the narrower. In one more it ended in another electronic state, and was 55% higher. A barrier that rests on an extended curve is rough. Searching 47 defects again, with three times the random moves, found a state that was over 0.1 eV lower at 5 of their 154 stable charges (3%), all in oxides.", "definitions": "Q is the mass-weighted distance along the straight line from the higher charge's minimum (x = 0) to the lower's (x = 1). A charge's relaxation energy is its energy at the other's structure above its own minimum. Its phonon energy is from the cell's curvature along Q about that minimum, and its Huang–Rhys factor counts the phonons in its relaxation. A barrier on the curves is the least classical energy at which the two states meet, with the carrier at its band's edge. Tunnelling or a crossing off the line can make a real activation energy far lower, and a repulsive centre's field adds to it. Marcus's is (released − λ)²/4λ, for the mean relaxation energy λ, where the two are within twofold. A capture is inverted if it releases more than the final charge's relaxation energy. Light's energies are vertical ones, between the level and that band's edge. They're given where they lie in the gap and both charges keep the carrier on the defect, and don't show that it glows. A width is at half height, for a Gaussian. It takes one vibration along the line for all those in the cell, and so is narrower than they would give wherever soft and stiff ones both take part. A cross-section is for direct capture by many phonons alone, into one final structure, and is the coefficient over √(3kT/m), with the density-of-states mass. It leaves out capture through excited or hydrogen-like states, other vibrations, Auger capture and light, so a real one can be far larger. The carrier is taken to be in its band, though many oxides trap holes by themselves. A host's atom between the sites, with an empty site beside it, has sometimes just swung aside by about 1 Å, with its bonds whole. A small v is a vacancy.", "notes_with_values_in_HSE06_unless_they_name_another_method": ["Some of these results are doubtful; see the notes after them."], "band_gap_eV": {"HSE06": 7.82, "DD-r²SCAN": 10.58, "HISS": 8.97, "r²SCAN": 6.61}, "level_above_valence_band_eV": {"HSE06": 1.26, "DD-r²SCAN": 2.66, "HISS": 1.83, "r²SCAN": 0.33}, "distance_between_the_minima_u½Å": {"HSE06": 6.14, "DD-r²SCAN": 6.51, "HISS": 6.4, "r²SCAN": 6.1}, "longest_move_of_an_atom_Å": {"HSE06": 0.58, "DD-r²SCAN": 0.61, "HISS": 0.61, "r²SCAN": 0.57}, "part_of_each_relaxation_energy_from_ions_beyond_the_cell_eV": 0.33, "states": [{"charge": 3, "net_spin_μB": 0, "structure_in_HSE06": "One Si lies between the sites, with 4 O at 1.58 to 1.77 Å. One As lies between the sites, with 2 O at 1.98 to 2.01 Å and 1 Si at 2.54 Å. A 2-fold site of O is empty, 3.10 Å from the Si and 1.42 Å from the As. A 4-fold site of Si is empty, 1.49 Å from the Si and 2.23 Å from the As. The two empty sites are 1.62 Å apart. Those two atoms are 3.51 Å apart.", "relaxation_energy_eV": {"HSE06": 1.66, "DD-r²SCAN": 1.87, "HISS": 1.81, "r²SCAN": 1.47}, "phonon_energy_meV": {"HSE06": 29, "DD-r²SCAN": 31, "HISS": 30, "r²SCAN": 27}, "Huang_Rhys_factor": {"HSE06": 49.0, "DD-r²SCAN": 52.0, "HISS": 52.0, "r²SCAN": 45.0}}, {"charge": 2, "net_spin_μB": 1, "structure_in_HSE06": "One Si lies between the sites, with 4 O at 1.58 to 1.77 Å. One As lies between the sites, with 1 O at 2.07 Å and 1 Si at 2.38 Å. A 2-fold site of O is empty, 3.13 Å from the Si and 1.05 Å from the As. A 4-fold site of Si is empty, 1.52 Å from the Si and 1.97 Å from the As. The two empty sites are 1.62 Å apart. Those two atoms are 3.35 Å apart.", "relaxation_energy_eV": {"HSE06": 2.09, "DD-r²SCAN": 2.34, "HISS": 2.28, "r²SCAN": 2.01}, "phonon_energy_meV": {"HSE06": 19, "DD-r²SCAN": 19, "HISS": 19, "r²SCAN": 19}, "Huang_Rhys_factor": {"HSE06": 96.0, "DD-r²SCAN": 110.0, "HISS": 110.0, "r²SCAN": 92.0}}], "electron_capture": {"reaction": "As_O(+3) + e⁻ → As_O(+2)", "centre": "attractive", "energy_released_eV": {"HSE06": 6.56, "DD-r²SCAN": 7.92, "HISS": 7.15, "r²SCAN": 6.28}, "barrier_rests_on_an_extended_curve_in": "HSE06, HISS and r²SCAN", "barrier_on_the_curves_eV": {"HSE06": "over 2.5", "DD-r²SCAN": "over 2.5", "HISS": "over 2.5", "r²SCAN": "over 2.5"}, "Marcus's_barrier_eV": {"HSE06": "over 2.5", "DD-r²SCAN": "over 2.5", "HISS": "over 2.5", "r²SCAN": "over 2.5"}, "emitted_light_eV": {"HSE06": 4.47, "DD-r²SCAN": 5.58, "HISS": 4.87, "r²SCAN": 4.27}, "its_width_at_0_K_eV": {"HSE06": 0.6, "DD-r²SCAN": 0.61, "HISS": 0.61, "r²SCAN": 0.6}, "absorbed_light_that_frees_the_carrier_eV": {"DD-r²SCAN": 9.79, "HISS": 8.95}, "doubts_on_the_cross_section": "In HSE06 the capture releases over three times its relaxation energy, where one vibration gives far too little, and other routes usually take over. An attractive centre often captures much faster through its hydrogen-like states.", "direct_multiphonon_cross_section_at_300_K_cm²": {"HSE06": "under 1e-24", "DD-r²SCAN": "under 1e-24", "HISS": "under 1e-24", "r²SCAN": "under 1e-24"}, "in_HSE06": {"coupling_eV_per_u½Å": 0.0055, "coupling_taken_at": "As_O(+2)", "Sommerfeld_factor_at_300_K": 76.0}}, "hole_capture": {"reaction": "As_O(+2) + h⁺ → As_O(+3)", "centre": "repulsive", "energy_released_eV": {"HSE06": 1.26, "DD-r²SCAN": 2.66, "HISS": 1.83, "r²SCAN": 0.33}, "barrier_on_the_curves_eV": {"HSE06": 0.04, "HISS": 0.0}, "Marcus's_barrier_eV": {"HSE06": 0.05, "DD-r²SCAN": 0.04, "HISS": 0.01, "r²SCAN": 0.29}, "emitted_light_eV": {"DD-r²SCAN": 0.79}, "its_width_at_0_K_eV": {"DD-r²SCAN": 0.53}, "absorbed_light_that_frees_the_carrier_eV": {"HSE06": 3.35, "DD-r²SCAN": 5.0, "HISS": 4.11, "r²SCAN": 2.34}, "doubts_on_the_cross_section": "In HSE06 the curves cross close to the minimum at which the coupling was taken, where a coupling that is linear in the move vanishes, so the cross-section may be off tenfold or more, mostly by being too small. A point charge overstates the repulsion of so heavy or weakly screened a carrier.", "direct_multiphonon_cross_section_at_300_K_cm²": {"HSE06": "under 1e-24", "DD-r²SCAN": "under 1e-24", "r²SCAN": "under 1e-24"}, "in_HSE06": {"coupling_eV_per_u½Å": 0.0054, "coupling_taken_at": "As_O(+2)", "Sommerfeld_factor_at_300_K": 9.7e-17}}, "agreement_between_methods": {"the_level_lies": {"in the gap's lower half": "HSE06, DD-r²SCAN, HISS and r²SCAN"}, "the_lower_barrier_on_the_curves_is": {"the hole's": "HSE06, DD-r²SCAN, HISS and r²SCAN"}, "the_electron's_capture_is": {"inverted": "HSE06, DD-r²SCAN, HISS and r²SCAN"}, "the_hole's_capture_is": {"not inverted": "HSE06 and r²SCAN", "inverted": "DD-r²SCAN and HISS"}, "range_of_λ_among_the_hybrids_as_percent_of_its_mean": 11}, "atoms_in_HSE06": {"orbital_that_takes_the_carrier": "By Löwdin's projections at x = 0.4 and one k-point, which can make like atoms differ, it has 77% on As1 (mostly p) and 10% on O5 (mostly p), and 0% on the half of the atoms that is furthest from the defect.", "bonds_and_near_distances_that_change_most_Å_from_+3_to_+2": ["O5–As1 1.976 → 2.810", "Si2–As1 2.537 → 2.379", "O5–Si3 1.700 → 1.596", "Si4–O5 1.717 → 1.625", "O6–As1 2.013 → 2.069", "Si3–O8 1.554 → 1.579"], "columns": "atom | place at x = 0, in Å from the defect's middle | move to x = 1, in Å | moments at x = 0 and 1, in μB | Bader charges likewise", "nearest_atoms": ["Si1 | -1.40 0.54 -1.29 | -0.01 0.04 0.01 | 0.00 0.01 | 3.33 3.33", "As1 | 1.45 0.28 0.73 | -0.24 -0.27 -0.01 | 0.00 0.75 | 0.84 0.19", "O1 | -1.74 -1.01 -1.29 | 0.01 0.03 0.03 | 0.00 0.00 | -1.66 -1.66", "O2 | -1.65 1.17 0.14 | -0.07 0.08 -0.02 | 0.00 0.02 | -1.67 -1.68", "O3 | 0.11 0.73 -1.80 | -0.03 0.04 -0.02 | 0.00 0.00 | -1.67 -1.67", "Si2 | 1.25 -2.10 1.59 | -0.11 -0.07 0.08 | 0.00 0.04 | 3.07 3.07", "O4 | -2.32 1.50 -2.46 | -0.01 0.01 -0.02 | 0.00 0.00 | -1.70 -1.70", "O5 | 3.34 0.76 0.43 | 0.39 0.37 -0.23 | 0.00 0.03 | -1.54 -1.67", "O6 | 2.10 1.31 2.34 | -0.02 -0.11 -0.16 | 0.00 0.01 | -1.54 -1.56", "O7 | -0.03 -2.23 2.53 | -0.03 -0.27 0.14 | 0.00 0.01 | -1.67 -1.67", "Si3 | 3.37 2.07 1.50 | -0.01 0.01 -0.08 | 0.00 0.01 | 3.33 3.34", "Si4 | 4.51 -0.28 -0.29 | 0.11 0.15 -0.05 | 0.00 0.01 | 3.34 3.35", "O8 | 4.71 2.21 2.28 | -0.19 0.10 0.18 | 0.00 0.00 | -1.66 -1.67"]}, "curves_in_HSE06": {"columns": "x | Q in u½Å | the cell's energy in eV above its own minimum, of As_O(+3) | of As_O(+2). Brackets mark a point that the curve leaves out, as one charge's electrons are changing their state there or before it, and a dash one that wasn't obtained.", "points": ["-0.60 | -3.70 | 2.661 | (5.961)", "-0.48 | -2.95 | 1.452 | 4.498", "-0.35 | -2.12 | 0.637 | 3.386", "-0.24 | -1.44 | 0.260 | 2.741", "0.00 | 0.00 | 0.000 | 1.761", "0.20 | 1.23 | 0.114 | 1.111", "0.40 | 2.45 | 0.366 | 0.606", "0.60 | 3.68 | 0.671 | 0.261", "0.80 | 4.91 | 0.992 | 0.064", "1.00 | 6.14 | 1.326 | 0.000", "1.29 | 7.94 | 1.883 | 0.139", "1.61 | 9.88 | 2.660 | 0.617", "1.90 | 11.68 | 3.663 | 1.428", "2.19 | 13.45 | 4.998 | 2.628"]}, "host_crystal": {"primitive_cell_Å": ["4.9192 0.0000 0.0000", "-2.4596 4.2602 0.0000", "0.0000 0.0000 5.4160"], "supercell_matrix": [[-2, 1, 0], [-2, -3, 0], [2, 1, 2]], "nearest_image_Å": 13, "means_over_directions_in_r²SCAN": {"optical_permittivity": 2.4, "static_permittivity": 4.5, "mean_longitudinal_optical_phonon_meV": 124}, "masses_of_one_band_and_valley_in_HSE06": {"electron": {"density_of_states": 0.49, "harmonic_mean": 0.49}, "hole": {"density_of_states": 4.2, "harmonic_mean": 3.0}}}, "notes_on_the_results": {"notes_with_values_in_HSE06_unless_they_name_another_method": ["In As_O(+3), As has left its site.", "At the other charge's structure As_O(+3) has a lower electronic state than the one whose values are given: by 0.10 eV in DD-r²SCAN (net spin 0 μB).", "In As_O(+2), As has left its site.", "In HSE06, DD-r²SCAN, HISS and r²SCAN the charge correction of As_O(+3) is large or fits poorly, so the level is less sure.", "In DD-r²SCAN and HISS an atom moves by over 0.6 Å, so one straight vibration describes the change only roughly.", "A level that involves a strongly relaxed state can depend on the cell. "]}, "run_times": ["HSE06 relaxation and search for lower electronic states in our DFT code, 3 runs (144 atoms): 15 to 23 s each on one H200.", "HSE06 in our DFT code: both charges' relaxations, the points of both curves, and the searches for lower electronic states (144 atoms): 122 s on one H200.", "HSE06 relaxation of the perfect supercell, and band edges in the primitive cell, in our DFT code (144 atoms): 15 s on one H200.", "HSE06 electron–phonon couplings with the band edges in our DFT code (144 atoms): 94 s on one H200.", "DD-r²SCAN in our DFT code: both charges' relaxations, the points of both curves, and the searches for lower electronic states (144 atoms): 194 s on one H200.", "DD-r²SCAN relaxation of the perfect supercell, and band edges in the primitive cell, in our DFT code (144 atoms): 14 s on one H200.", "HISS in our DFT code: both charges' relaxations, the points of both curves, and the searches for lower electronic states (144 atoms): 194 s on one H200.", "HISS relaxation of the perfect supercell, and band edges in the primitive cell, in our DFT code (144 atoms): 24 s on one H200.", "r²SCAN in our DFT code: both charges' relaxations, the points of both curves, and the searches for lower electronic states (144 atoms): 395 s on 32 vCPUs (AMD EPYC).", "r²SCAN relaxation of the perfect supercell, and band edges in the primitive cell, in our DFT code (144 atoms): 10 s on 32 vCPUs (AMD EPYC)."]}